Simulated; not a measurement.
{"formula": "Sr2LaTaO6", "space_group": "P2_1/c", "property": "electronic permittivity and Born charges", "method": {"name": "HSE06 perturbation theory, with the ions held, on the structure from r²SCAN", "program": "dft", "known_error": "In our tests of HSE06 on 19 crystals without moments, the electronic permittivity was typically 2% from the measured one, and at worst 35% too low."}, "notes": ["The indices and the reflectance, at normal incidence, hold well below the gap and above the vibrations, and the polarisability is by Clausius and Mossotti's relation. A single permittivity is a mean over directions, and the single index and the reflectance follow from the mean electronic permittivity. The principal indices are listed lowest first, and the birefringence is their spread.", "Tensors have x along a and y in the plane of a and b, and a Born tensor is that of the atom at its site's listed position, with a row for each direction of the field. An element's sites are numbered in the structure's order.", "The structure's stability wasn't tested in HSE06.", "The values leave out spin–orbit coupling.", "The remaining notes are on the crystal's structure and ground state.", "In a wide-gap oxide of Ti, V, Nb, Ta, Mo or W, the gap in r²SCAN is typically 0 to 15% below the measured edge of absorption, by our tests."], "caution": "Some of these results are doubtful; see the notes after them.", "structure": {"cell": {"a": 5.889, "b": 6.069, "c": 10.254, "beta": 124.73}, "sites": [["Sr", "4e", 0.2606, 0.0467, 0.7475], ["La", "2a", 0, 0, 0], ["Ta", "2d", 0.5, 0, 0.5], ["O", "4e", 0.1748, 0.0415, 0.2751], ["O", "4e", 0.2741, 0.6826, 0.048], ["O", "4e", 0.3829, 0.2286, 0.0601]], "relaxed_in": "r²SCAN", "starting_structure": "a calculated one from the Alexandria database"}, "values": {"electronic_permittivity": 3.88, "refractive_index": 1.97, "principal_refractive_indices": [1.959, 1.972, 1.977], "birefringence": 0.018, "reflectance_below_the_gap": 0.107, "electronic_polarisability_Å3_per_formula_unit": 17.6, "electronic_permittivity_tensor": [[3.89, 0, -0.01], [0, 3.91, 0], [-0.01, 0, 3.84]], "born_charges_e": [{"site": "Sr", "mean": 2.46, "tensor": [[2.52, -0.12, -0.04], [-0.16, 2.48, 0.04], [0, 0.08, 2.39]]}, {"site": "La", "mean": 4.53, "tensor": [[4.47, -0.37, 0.49], [0.14, 4.63, 0.13], [-0.31, 0.25, 4.49]]}, {"site": "Ta", "mean": 6.7, "tensor": [[6.72, -0.31, -0.46], [0.12, 6.72, -0.09], [0.25, -0.21, 6.66]]}, {"site": "O1", "mean": -2.69, "tensor": [[-2.02, -0.03, -0.35], [-0.1, -1.74, 0.17], [-0.34, 0.16, -4.32]]}, {"site": "O2", "mean": -2.7, "tensor": [[-3.3, 1.31, 0.2], [1.3, -3.01, -0.03], [0.2, -0.06, -1.8]]}, {"site": "O3", "mean": -2.69, "tensor": [[-2.8, -1.23, 0.18], [-1.26, -3.41, 0.33], [0.17, 0.36, -1.85]]}]}, "ground_state": {"method": "r²SCAN", "program": "dft", "energy_above_hull_meV_per_atom": 5, "magnetic_order": "none"}, "notes_on_the_results": {"notes": ["Those differ slightly, which adds to the error of any difference between the runs, and can by itself fail a check.", "The field's k-mesh was a little too coarse. So HSE06's response is corrected by two thirds of the change that r²SCAN shows from that mesh to a converged one, since HSE06's electronic permittivity changed by about that share in our tests. Uncorrected, the mean electronic permittivity is 3.84."]}, "run_times": {"this_property": ["HSE06 single point (20 atoms, 8 k-points): 9 s on 16 vCPUs (AMD EPYC).", "HSE06 DFPT permittivity and Born charges with their ground state (20 atoms, 8 k-points): 5.5 min on 16 vCPUs (AMD EPYC).", "r²SCAN DFPT permittivity and Born charges with their ground state (20 atoms, 8 k-points): 36 s on 16 vCPUs (AMD EPYC).", "r²SCAN DFPT permittivity and Born charges with their ground state (20 atoms, 36 k-points, further k-points of its own for the field's response): 13 s on 16 vCPUs (AMD EPYC).", "Together these used 1.7 vCPU-hours."]}}